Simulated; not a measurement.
{"formula": "SrRh2Cu4", "space_group": "I4/mmm", "property": "magnetic ground state among collinear orders", "method": {"name": "r²SCAN", "program": "dft", "known_error": "On metals with no moment on V to Ni or in an f shell in our tests, it told rightly whether a magnet has a net moment or is an antiferromagnet in 4 of 7, gave moments to 7 of 18 that have no magnetic order, and made weak magnets' moments several times too large. Its competing phases and elements may have used any of our builds. Put on one zero, their energies agreed within 0.13 meV per atom in nine of ten, but about one magnetic run in fifty ended in another state."}, "notes": ["The moments are spins alone, and a site's is that within a sphere whose radius is about 0.4 of its atom's shortest bond.", "The polarisation is averaged over about 0.1 eV.", "r²SCAN can give a metal moments that are too large, or that the real one lacks, and can choose the wrong order."], "caution": "Some of these results are doubtful; see the notes after them.", "structure": {"cell": {"a": 6.45, "c": 5.114}, "sites": [["Sr", "2a", 0, 0, 0], ["Rh", "4d", 0, 0.5, 0.25], ["Cu", "8h", 0.3075, 0.3075, 0]], "relaxed_in": "r²SCAN", "starting_structure": "a calculated one from the Alexandria database"}, "values": {"magnetic_order": "ferromagnetic", "kind_of_order_is_decided_in_this_method": true, "net_moment_μB_per_formula_unit": 1.16, "magnetisation_T": 0.13, "site_moments_μB": {"Rh": 0.57}, "spin_polarisation_at_fermi_level_percent": 4, "list_of_orders": [{"order": "parallel spins", "energy_meV_per_magnetic_atom": 0}, {"order": "spins opposed in half of the Rh–Rh pairs at 4.56 Å and all at 6.45 Å", "energy_meV_per_magnetic_atom": 6.3}, {"order": "spins opposed in half of the Rh–Rh pairs at 4.56 Å and half at 6.45 Å", "energy_meV_per_magnetic_atom": 8.3}, {"order": "spins opposed in all of the Rh–Rh pairs at 4.56 Å and none at 6.45 Å (0.4 μB on Rh)", "energy_meV_per_magnetic_atom": 24}]}, "ground_state": {"method": "r²SCAN", "program": "dft", "energy_above_hull_meV_per_atom": 86}, "notes_on_the_results": {"notes": ["By their coarse meshes of k-points, the list's energies can be several meV off.", "This is the lowest state found from 12 collinear starts. The list's distances and energies, per Rh, are from rougher runs with fewer k-points, on the structure relaxed from parallel spins. With the two compared states relaxed and with the full k-points, the best other state lies 5.3 meV per Rh higher. The list leaves out the state without moments, which lies at +35.", "The ground state leaves out spin–orbit coupling, which is strong on Rh, and can change or remove the moments, and with them the order and any gap."]}}